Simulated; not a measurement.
{"formula": "SrGa2Te4", "space_group": "Cccm", "property": "phonon spectrum", "method": {"name": "harmonic phonons by finite displacements in r²SCAN+rVV10", "program": "The DFT code for the forces and phonopy 4.13 for the interpolation, with our own scripts for the force constants and sums", "known_error": "In our tests of r²SCAN on insulators without moments, the highest optical frequency at Γ, without any longitudinal shift, was typically 1.3% from the measured one (91 crystals) and the entropy at 298 K 1.2% (62), with nine in ten within about 6 and 4%, but one soft polar mode was 30% too low."}, "notes": ["The force constants are from frozen waves at 6 distinct wavevectors, on a superlattice that is at least 13 Å across.", "The LO–TO splitting is from Born charges and ε∞ found by perturbation theory with r²SCAN.", "The sums over the modes are given whether or not the crystal survives to each temperature, and leave out anharmonicity and thermal expansion.", "An instability between the calculated wavevectors could be missed, as could a weak one to a uniform strain.", "The Debye temperature is that of a Debye spectrum with the same mean frequency, and can lie far from the usual one, which rests on the sound waves.", "The dispersion's lines are in the reciprocal axes of the conventional cell, and run from Γ up to the wave that doubles the primitive cell. A point with * is interpolated, which is least sure for the lowest branches, and can make a real mode imaginary. At ζ = 0 the longitudinal modes have their shift for that direction.", "Wavevectors q are in the reciprocal axes of the conventional cell. After ≡ comes the shortest equivalent one.", "The values leave out spin–orbit coupling.", "The remaining notes are on the crystal's structure and ground state.", "Without spin–orbit coupling, a narrow gap in r²SCAN+rVV10 of a compound of Sb, Te, Hg or Tl can be too wide as well as too narrow.", "With spin–orbit coupling a gap in r²SCAN+rVV10 is usually too narrow, so it needn't be nearer the real one than the gap without."], "caution": "The crystal's structure or ground state is in some doubt; see the notes after the results.", "structure": {"cell": {"a": 6.727, "b": 11.659, "c": 11.711}, "sites": [["Sr", "4a", 0, 0, 0.25], ["Ga", "8l", 0.0012, 0.2582, 0], ["Te", "8k", 0.25, 0.25, 0.1739], ["Te", "8l", 0.2377, 0.9236, 0]], "relaxed_in": "r²SCAN+rVV10", "starting_structure": "a measured one from the Crystallography Open Database"}, "values": {"has_imaginary_modes": false, "highest_frequency_cm-1": 240, "optical_frequencies_at_gamma_cm-1": [35, 41, 42, 48, 55, 57, 63, 65, 68, 72, 72, 74, 77, 86, 90, 95, 101, 104, 105, 109, 116, 117, 119, 121, 130, 141, 143, 172, 174, 175, 175, 181, 181, 204, 207, 207, 218, 237, 240], "frequencies_at_zone_boundary_cm-1": {"q = (0, 0, 1/2)": [20, 20, 25, 25, 40, 40, 49, 49, 60, 60, 67, 67, 70, 70, 79, 79, 83, 83, 98, 98, 108, 108, 109, 109, 126, 126, 127, 127, 142, 142, 173, 173, 174, 174, 181, 181, 207, 207, 219, 219, 238, 238], "q = (1/2, 1/2, 0)": [34, 38, 42, 50, 54, 54, 55, 57, 57, 65, 69, 70, 73, 77, 77, 79, 80, 83, 83, 93, 96, 97, 110, 112, 114, 121, 135, 135, 135, 135, 172, 174, 174, 176, 200, 204, 211, 211, 217, 221, 226, 230], "q = (1/2, 1/2, 1/2)": [34, 43, 46, 48, 54, 54, 56, 57, 63, 65, 65, 68, 72, 72, 75, 79, 81, 81, 90, 90, 94, 97, 112, 113, 116, 119, 135, 135, 135, 135, 172, 174, 175, 176, 200, 204, 211, 211, 218, 223, 225, 228], "q = (1, 0, 0) ≡ (0, 1, 0)": [37, 39, 46, 52, 54, 55, 55, 57, 57, 59, 61, 66, 75, 77, 82, 85, 88, 89, 95, 100, 101, 102, 103, 109, 111, 120, 126, 129, 143, 143, 171, 172, 172, 175, 183, 184, 206, 219, 220, 220, 239, 240], "q = (1, 0, 1/2) ≡ (0, 1, 1/2)": [44, 44, 47, 47, 48, 48, 58, 58, 60, 60, 69, 69, 70, 70, 85, 85, 88, 88, 94, 94, 103, 103, 110, 110, 112, 112, 128, 128, 143, 143, 171, 171, 174, 174, 183, 183, 215, 215, 220, 220, 239, 239]}, "dispersion_cm-1": {"(ζ, 0, 0)": {"ζ = 0": [0, 0, 0, 35, 41, 42, 48, 55, 57, 65, 65, 68, 72, 72, 74, 77, 86, 89, 95, 103, 104, 105, 109, 116, 117, 119, 121, 130, 141, 143, 172, 174, 175, 175, 181, 197, 204, 207, 218, 224, 237, 240], "ζ = 1/2*": [36, 43, 44, 44, 50, 54, 55, 59, 62, 63, 68, 68, 69, 72, 77, 81, 81, 82, 85, 95, 98, 99, 108, 111, 115, 122, 134, 134, 135, 136, 173, 174, 174, 175, 202, 202, 210, 212, 219, 219, 227, 230], "ζ = 1": [37, 39, 46, 52, 54, 55, 55, 57, 57, 59, 61, 66, 75, 77, 82, 85, 88, 89, 95, 100, 101, 102, 103, 109, 111, 120, 126, 129, 143, 143, 171, 172, 172, 175, 183, 184, 206, 219, 220, 220, 239, 240]}, "(0, ζ, 0)": {"ζ = 0": [0, 0, 0, 35, 41, 42, 48, 55, 57, 63, 65, 68, 72, 73, 74, 77, 86, 89, 95, 101, 104, 109, 111, 116, 117, 119, 121, 137, 141, 143, 172, 174, 175, 175, 181, 183, 204, 207, 218, 221, 237, 240], "ζ = 1/2*": [20, 26, 40, 46, 47, 47, 48, 57, 59, 63, 63, 68, 69, 75, 78, 82, 87, 88, 90, 97, 105, 108, 111, 112, 114, 121, 125, 131, 142, 144, 172, 172, 173, 175, 183, 183, 205, 215, 219, 220, 238, 239], "ζ = 1": [37, 39, 46, 52, 54, 55, 55, 57, 57, 59, 61, 66, 75, 77, 82, 85, 88, 89, 95, 100, 101, 102, 103, 109, 111, 120, 126, 129, 143, 143, 171, 172, 172, 175, 183, 184, 206, 219, 220, 220, 239, 240]}, "(0, 0, ζ)": {"ζ = 0": [0, 0, 0, 35, 41, 42, 48, 55, 57, 63, 65, 68, 72, 73, 74, 77, 86, 89, 95, 101, 104, 105, 109, 116, 117, 119, 130, 134, 141, 143, 172, 174, 175, 175, 181, 181, 207, 207, 218, 220, 237, 240], "ζ = 1/4*": [10, 13, 22, 30, 35, 45, 50, 53, 58, 60, 67, 68, 69, 71, 76, 79, 85, 86, 95, 100, 106, 106, 109, 113, 120, 122, 129, 132, 141, 143, 172, 174, 174, 175, 181, 181, 207, 207, 218, 220, 237, 239], "ζ = 1/2": [20, 20, 25, 25, 40, 40, 49, 49, 60, 60, 67, 67, 70, 70, 79, 79, 83, 83, 98, 98, 108, 108, 109, 109, 126, 126, 127, 127, 142, 142, 173, 173, 174, 174, 181, 181, 207, 207, 219, 219, 238, 238]}}, "density_of_states": {"bin_width_cm-1": 20, "percent_of_modes": [0, 5, 16, 16, 13, 10, 9, 2, 10, 4, 9, 6]}, "mean_frequency_cm-1": 116, "mean_frequency_by_element_cm-1": {"Sr": 90, "Ga": 161, "Te": 100}, "debye_temperature_of_the_mean_frequency_K": 223, "widest_gap_cm-1": 27, "branch_groups": [{"branches": 30, "range_cm-1": [0, 144], "kinetic_energy_percent": {"Te": 68, "Sr": 20, "Ga": 12}}, {"branches": 12, "range_cm-1": [171, 240], "kinetic_energy_percent": {"Ga": 70, "Te": 29}}], "zero_point_energy_meV_per_atom": 21.6, "vibrational_free_energy_meV_per_atom": {"50 K": 20, "100 K": 13, "200 K": -15, "298 K": -55, "600 K": -221, "1000 K": -501}, "vibrational_entropy_J_per_K_mol_atoms": {"50 K": 8.0, "100 K": 19.1, "200 K": 34.1, "298 K": 43.5, "600 K": 60.7, "1000 K": 73.3}, "isochoric_heat_capacity_J_per_K_mol_atoms": {"50 K": 12.2, "100 K": 19.4, "200 K": 23.2, "298 K": 24.1, "600 K": 24.7, "1000 K": 24.9}, "isochoric_specific_heat_at_298_K_J_per_g_K": 0.229, "mean_on_site_force_constant_N_per_m": {"Sr": 47, "Ga": 125, "Te": 95}, "rms_displacement_along_one_axis_at_298_K_Å": {"Sr": 0.131, "Ga": 0.116, "Te": 0.115}, "rms_displacement_along_one_axis_at_0_K_Å": {"Sr": 0.05, "Ga": 0.046, "Te": 0.042}, "rms_displacement_by_axis_at_298_K_Å": {"Sr": {"a": 0.149, "b": 0.122, "c": 0.121}, "Ga": {"a": 0.098, "b": 0.123, "c": 0.125}, "Te": {"a": 0.113, "b": 0.117, "c": 0.116}}}, "ground_state": {"method": "r²SCAN+rVV10", "program": "dft", "energy_above_hull_meV_per_atom": 0, "magnetic_order": "none"}, "notes_on_the_results": {"notes": ["The optical frequencies at Γ are without the shift of the longitudinal modes, which takes none above the highest.", "The zone's boundary is listed only where a wave doubles the cell. The softest mode there has 71% of its kinetic energy on Te, 19% on Ga and 10% on Sr, and moves the atoms mostly along b.", "The remaining notes are on the crystal's structure and ground state.", "Learned potentials relaxed some other structures of this formula and put them higher, and DFT didn't calculate them, so one may still be lower."]}, "run_times": {"this_property": ["r²SCAN+rVV10 single point, 59 runs: from 20 s (14 atoms, 128 k-points) to 2.3 min (28 atoms, 64 k-points) on 16 vCPUs (AMD EPYC), summing to 62 min.", "r²SCAN DFPT permittivity and Born charges with their ground state (14 atoms, 108 k-points, 256-point k-mesh for the density and further k-points of its own for the field's response): 4.3 min on 16 vCPUs (AMD EPYC).", "phonopy, phonon spectrum and thermal properties from given force constants (14 atoms): 5 s on 4 vCPUs (Intel Xeon).", "phonopy, phonon density of states from given force constants (14 atoms): 2 s on 4 vCPUs (Intel Xeon).", "phonopy, phonon dispersion from given force constants (14 atoms): 2 s on 4 vCPUs (Intel Xeon).", "Together these used 18 vCPU-hours."]}}